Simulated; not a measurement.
{"formula": "LiIn", "space_group": "Fd-3m", "property": "the elastic constants, and the bulk, shear and Young's moduli", "method": {"name": "small strains, starting from the crystal as relaxed in r²SCAN+rVV10", "program": "our DFT code", "run_in": "r²SCAN+rVV10", "as_run": ["Our DFT code strained the relaxed crystal, in r²SCAN+rVV10."], "in_general": "The cell is strained slightly along each independent direction, its atoms are relaxed, and the elastic constants are read from the stresses, in the ground state's own method and magnetic order. The moduli are Hill's means for a dense polycrystal at 0 K. They say how a perfect crystal gives at first, and nothing of when it yields or breaks. Our DFT code, VASP or ABINIT gives the forces and stresses, and our own scripts fit the constants to them. Outside our DFT code they also relax the atoms, and they correct VASP's stress for its cutoff."}, "notes": ["Our DFT code strained the relaxed crystal, in r²SCAN+rVV10."], "caution": "Some of these results are doubtful; see the notes after them.", "values": {"bulk_modulus_in_GPa": 41, "shear_modulus_in_GPa": 21, "Young's_modulus_in_GPa": 54}, "structure": {"origin_choice": 2, "cell": {"a": 6.794}, "sites": [["Li", "8a", 0.125, 0.125, 0.125], ["In", "8b", 0.375, 0.375, 0.375]], "relaxed_in": "r²SCAN+rVV10", "starting_structure": "a measured one from the Crystallography Open Database"}, "notes_on_the_results": {"notes": ["Elastic constants in GPa (atoms relaxed under strains of about 2%): C₁₁ = 51.7, C₁₂ = 36.2, C₄₄ = 39.3.", "A polycrystal, by Hill's mean: bulk modulus 41.4 GPa, shear modulus 20.8 GPa, Young's modulus 53.5 GPa, Poisson's ratio 0.28. The crystal is so anisotropic that the mean is only a rough guide, since Reuss's and Voigt's bounds put the shear modulus between 15.0 and 26.7 GPa."]}, "run_times": {"this_calculation": ["Our DFT code, r²SCAN+rVV10 relaxation in a fixed cell for the elastic constants, 2 runs (4 atoms, 15×15×15 k-mesh, 3 steps): 12 to 44 s each on 16 vCPUs."]}}